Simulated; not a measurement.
{"formula": "YPd6Cu6", "space_group": "Immm", "property": "orbital make-up of the electronic states", "method": {"name": "r²SCAN, with Löwdin's projections of the states", "program": "our DFT code", "known_error": "In our tests on 61 crystals, our DFT code and VASP agreed within 0.05 eV on a centre and 1 point on a share nine times in ten, but another choice of orbitals often changes a share by 10 to 60% of itself, and typically moves a centre by 0.1 eV, or by 0.3 for an early metal's d and 0.7 for a metal's p."}, "notes": ["Our DFT code projects the states on free atoms' orbitals, made orthogonal by Löwdin's method, and our own script averages over energy, so counts and shares are approximate.", "A shell's centre is the mean energy of the middle 80% of its filled states, over all its element's atoms, and its marks are the means around their 10% and 90% points. Its count includes its share of the bonds, so a formally empty shell has one too.", "Energies are from the Fermi level, and states are counted down to −12 eV, or −17 for Y 4d. A shell may have gaps between its marks, so its centre is a mean and needn't be a level. Weight in a distant band can pull a mark far out, and the centre too.", "Densities of states are of both spins, and are converged to about 5%, except beside narrow peaks and in dips. Those at the Fermi level are averaged over about 0.1 eV, so beside a steep edge they take in its tail.", "The d shell of Y is wide enough to take in part of the neighbours' states, so its weight in the filled states and at the Fermi level can be too high."], "caution": "Some of these results are doubtful; see the notes after them.", "structure": {"cell": {"a": 4.938, "b": 8.551, "c": 8.751}, "sites": [["Y", "2a", 0, 0, 0], ["Pd", "4g", 0, 0.3428, 0], ["Pd", "4h", 0, 0.311, 0.5], ["Pd", "4i", 0, 0, 0.3468], ["Cu", "4j", 0.5, 0, 0.2373], ["Cu", "8k", 0.25, 0.25, 0.25]], "relaxed_in": "r²SCAN", "starting_structure": "a calculated one from the Alexandria database"}, "values": {"filled_shells": {"Y 4d": {"electrons_per_atom": 1.9, "centre_eV": -3.11, "lower_mark_eV": -5.3, "upper_mark_eV": -0.8}, "Pd 4d": {"electrons_per_atom": 9.4, "centre_eV": -2.76, "lower_mark_eV": -4.7, "upper_mark_eV": -1.0}, "Cu 3d": {"electrons_per_atom": 9.8, "centre_eV": -2.7, "lower_mark_eV": -4.3, "upper_mark_eV": -1.3}}, "states_at_the_fermi_level_per_eV_per_atom": 0.32, "mean_states_per_eV_per_atom_in_ranges_from_the_fermi_level": {"−1.5 to 0 eV": 1.32, "−0.3 to 0 eV": 0.29, "0 to 0.3 eV": 0.32, "0 to 1.5 eV": 0.32}, "shares_at_the_fermi_level_percent": {"Pd 4d": 34, "Cu 3d": 16, "Y 4d": 8, "the rest": 43}, "states_at_the_fermi_level_per_eV_per_atom_of_its_element": {"Y 4d": 0.31, "Pd 4d": 0.23, "Cu 3d": 0.11}}, "ground_state": {"method": "r²SCAN", "program": "our DFT code", "energy_above_hull_meV_per_atom": 2, "magnetic_order": "none"}, "notes_on_the_results": {"notes": ["Within 1.5 eV of the Fermi level the density of states, per eV and atom and averaged over about 0.1 eV, is highest (2.72) at −1.25 eV. Within 1.5 eV of the Fermi level it is lowest (0.25) at −0.35 eV.", "The rest of the states lies in shells that aren't named, such as most elements' outer s, or in no orbital, as between the atoms. At the Fermi level it is so large that the named shells are a poor description. Most metals' empty p shells aren't projected on, so their neighbours' counts and shares take in part of that weight."]}, "run_times": {"this_property": ["Our DFT code, r²SCAN single point with density of states (13 atoms, 8×8×8 k-mesh, 15×15×15 k-mesh for the density of states): 52 s on 16 vCPUs (AMD EPYC)."]}}